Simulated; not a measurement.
{"series": "A free film of a compound in the phase monoclinic (P2₁/c) with (-101) faces, 8 layers of cations thick, at its crystal's own lattice, with 3 × (O replaced by 2 F) on each face of the cell", "what_changes": "the compound", "about": "These values are gathered from the members' own records, and the series may have further members that aren't given here. A pair of members is compared in the methods that have both. The methods disagree on it if two put it in opposite orders, each by more than any stated margin, and it's otherwise too close to tell if one is within that margin. Signs are counted likewise. A percentage is null where the mean size is within the margin. Agreement between methods doesn't show that they're right.", "quantities": [{"quantity": "the mean surface energy of its two faces, against free HF and H2O at 0 K, in J/m²", "methods_and_checks": ["Single points, in VASP unless another code is named, on r²SCAN+rVV10 structures that the learned potential PET-MAD searched, at 0 K with static nuclei. One-shot HSE06 is HSE06's energy and levels on r²SCAN+rVV10's orbitals, without self-consistency. It hasn't been checked against measurements. A search with twice the effort, from another seed, found a lower form, by over 0.02 J/m², in 3 of 34 films with an ending or moved ions that keep their phase. The largest gain was 0.09 J/m², or 8% of their mean surface energy. The records give the forms so found, but a film with no such start may have missed as much."], "members": [{"member": "HfO2", "note": "It lies on another cut of the crystal than the one that breaks the fewest bonds, on which it ended higher or left its phase. Its cut leaves part of a rumpled layer on each face, so each of its layers here joins parts of two. Like films may lie on either cut, and a difference between them can be mainly due to that. The bare film that its change counts from lies on another cut of the crystal, so that change includes rearranging the film from one cut to the other.", "r²SCAN+rVV10": -1.299, "r²SCAN": -1.432, "PBEsol": -1.211, "LDA": -1.386, "one-shot HSE06": -1.251}, {"member": "ZrO2", "note": "It lies on another cut of the crystal than the one that breaks the fewest bonds, on which it ended higher or left its phase. Its cut leaves part of a rumpled layer on each face, so each of its layers here joins parts of two. Like films may lie on either cut, and a difference between them can be mainly due to that. The bare film that its change counts from lies on another cut of the crystal, so that change includes rearranging the film from one cut to the other.", "r²SCAN+rVV10": -1.325, "r²SCAN": -1.448, "PBEsol": -1.237, "LDA": -1.401, "one-shot HSE06": -1.286}, {"member": "Hf0.5Zr0.5O2", "note": "It lies on another cut of the crystal than the one that breaks the fewest bonds, on which it ended higher or left its phase. Its cut leaves part of a rumpled layer on each face, so each of its layers here joins parts of two. Like films may lie on either cut, and a difference between them can be mainly due to that. The bare film that its change counts from lies on another cut of the crystal, so that change includes rearranging the film from one cut to the other.", "r²SCAN+rVV10": -1.314, "r²SCAN": -1.443, "PBEsol": -1.227, "LDA": -1.394, "one-shot HSE06": -1.272}], "agreement": {"margin": 0.02, "all methods": {"on_each_member's_sign": {"agree": 3, "disagree": 0}, "on_each_pair's_order": {"agree": 0, "disagree": 0, "too_close_to_tell": 3}}, "r²SCAN against r²SCAN+rVV10": {"on_each_member's_sign": {"agree": 3, "disagree": 0}, "on_each_pair's_order": {"agree": 0, "disagree": 0, "too_close_to_tell": 3}, "mean_difference": -0.128, "mean_absolute_difference_as_percent_of_the_mean_size": 9.8, "mean_absolute_difference_in_changes_between_members_as_percent_of_their_mean_size": null}, "PBEsol against r²SCAN+rVV10": {"on_each_member's_sign": {"agree": 3, "disagree": 0}, "on_each_pair's_order": {"agree": 1, "disagree": 0, "too_close_to_tell": 2}, "mean_difference": 0.0877, "mean_absolute_difference_as_percent_of_the_mean_size": 6.7, "mean_absolute_difference_in_changes_between_members_as_percent_of_their_mean_size": null}, "LDA against r²SCAN+rVV10": {"on_each_member's_sign": {"agree": 3, "disagree": 0}, "on_each_pair's_order": {"agree": 0, "disagree": 0, "too_close_to_tell": 3}, "mean_difference": -0.081, "mean_absolute_difference_as_percent_of_the_mean_size": 6.2, "mean_absolute_difference_in_changes_between_members_as_percent_of_their_mean_size": null}, "one-shot HSE06 against r²SCAN+rVV10": {"on_each_member's_sign": {"agree": 3, "disagree": 0}, "on_each_pair's_order": {"agree": 1, "disagree": 0, "too_close_to_tell": 2}, "mean_difference": 0.043, "mean_absolute_difference_as_percent_of_the_mean_size": 3.3, "mean_absolute_difference_in_changes_between_members_as_percent_of_their_mean_size": null}}}, {"quantity": "the film's energy over the compound's usual crystal, against free HF and H2O at 0 K, in meV per cation", "methods_and_checks": ["Single points, in VASP unless another code is named, on r²SCAN+rVV10 structures that the learned potential PET-MAD searched, at 0 K with static nuclei. One-shot HSE06 is HSE06's energy and levels on r²SCAN+rVV10's orbitals, without self-consistency. It hasn't been checked against measurements. A search with twice the effort, from another seed, found a lower form, by over 0.02 J/m², in 3 of 34 films with an ending or moved ions that keep their phase. The largest gain was 0.09 J/m², or 8% of their mean surface energy. The records give the forms so found, but a film with no such start may have missed as much."], "members": [{"member": "HfO2", "note": "It lies on another cut of the crystal than the one that breaks the fewest bonds, on which it ended higher or left its phase. Its cut leaves part of a rumpled layer on each face, so each of its layers here joins parts of two. Like films may lie on either cut, and a difference between them can be mainly due to that. The bare film that its change counts from lies on another cut of the crystal, so that change includes rearranging the film from one cut to the other.", "r²SCAN+rVV10": -351.5, "r²SCAN": -387.5, "PBEsol": -327.8, "LDA": -375.2, "one-shot HSE06": -338.5}, {"member": "ZrO2", "note": "It lies on another cut of the crystal than the one that breaks the fewest bonds, on which it ended higher or left its phase. Its cut leaves part of a rumpled layer on each face, so each of its layers here joins parts of two. Like films may lie on either cut, and a difference between them can be mainly due to that. The bare film that its change counts from lies on another cut of the crystal, so that change includes rearranging the film from one cut to the other.", "r²SCAN+rVV10": -365.7, "r²SCAN": -399.7, "PBEsol": -341.5, "LDA": -386.8, "one-shot HSE06": -355.1}, {"member": "Hf0.5Zr0.5O2", "note": "It lies on another cut of the crystal than the one that breaks the fewest bonds, on which it ended higher or left its phase. Its cut leaves part of a rumpled layer on each face, so each of its layers here joins parts of two. Like films may lie on either cut, and a difference between them can be mainly due to that. The bare film that its change counts from lies on another cut of the crystal, so that change includes rearranging the film from one cut to the other.", "r²SCAN+rVV10": -359.2, "r²SCAN": -394.4, "PBEsol": -335.3, "LDA": -381.1, "one-shot HSE06": -347.8}], "agreement": {"margin": 3.0, "all methods": {"on_each_member's_sign": {"agree": 3, "disagree": 0}, "on_each_pair's_order": {"agree": 3, "disagree": 0}}, "r²SCAN against r²SCAN+rVV10": {"on_each_member's_sign": {"agree": 3, "disagree": 0}, "on_each_pair's_order": {"agree": 3, "disagree": 0}, "mean_difference": -35.1, "mean_absolute_difference_as_percent_of_the_mean_size": 9.8, "mean_absolute_difference_in_changes_between_members_as_percent_of_their_mean_size": 14.1}, "PBEsol against r²SCAN+rVV10": {"on_each_member's_sign": {"agree": 3, "disagree": 0}, "on_each_pair's_order": {"agree": 3, "disagree": 0}, "mean_difference": 23.9, "mean_absolute_difference_as_percent_of_the_mean_size": 6.7, "mean_absolute_difference_in_changes_between_members_as_percent_of_their_mean_size": 3.5}, "LDA against r²SCAN+rVV10": {"on_each_member's_sign": {"agree": 3, "disagree": 0}, "on_each_pair's_order": {"agree": 3, "disagree": 0}, "mean_difference": -22.2, "mean_absolute_difference_as_percent_of_the_mean_size": 6.2, "mean_absolute_difference_in_changes_between_members_as_percent_of_their_mean_size": 18.3}, "one-shot HSE06 against r²SCAN+rVV10": {"on_each_member's_sign": {"agree": 3, "disagree": 0}, "on_each_pair's_order": {"agree": 3, "disagree": 0}, "mean_difference": 11.7, "mean_absolute_difference_as_percent_of_the_mean_size": 3.3, "mean_absolute_difference_in_changes_between_members_as_percent_of_their_mean_size": 16.9}}}, {"quantity": "the film's gap, in eV", "methods_and_checks": ["Single points, in VASP unless another code is named, on r²SCAN+rVV10 structures that the learned potential PET-MAD searched, at 0 K with static nuclei. One-shot HSE06 is HSE06's energy and levels on r²SCAN+rVV10's orbitals, without self-consistency. The crystals' ionisation energies in HSE06, one-shot or self-consistent, against 9 from photoemission on oxides and GaN: 7% off on average (our mark is 10%), and 3 are too large in size; the changes between them are 71% off (mark 50%), and 24 of 27 go the right way. This missed our marks. A search with twice the effort, from another seed, found a lower form, by over 0.02 J/m², in 3 of 34 films with an ending or moved ions that keep their phase. The largest gain was 0.09 J/m², or 8% of their mean surface energy. The records give the forms so found, but a film with no such start may have missed as much. One-shot gaps are wider than self-consistent ones by 10% in TiO2, 32% in CeO2, and within 5% of them in our other compounds that had both."], "members": [{"member": "HfO2", "note": "It lies on another cut of the crystal than the one that breaks the fewest bonds, on which it ended higher or left its phase. Its cut leaves part of a rumpled layer on each face, so each of its layers here joins parts of two. Like films may lie on either cut, and a difference between them can be mainly due to that. The bare film that its change counts from lies on another cut of the crystal, so that change includes rearranging the film from one cut to the other.", "r²SCAN+rVV10": 4.71, "one-shot HSE06": 5.93}, {"member": "ZrO2", "note": "It lies on another cut of the crystal than the one that breaks the fewest bonds, on which it ended higher or left its phase. Its cut leaves part of a rumpled layer on each face, so each of its layers here joins parts of two. Like films may lie on either cut, and a difference between them can be mainly due to that. The bare film that its change counts from lies on another cut of the crystal, so that change includes rearranging the film from one cut to the other.", "r²SCAN+rVV10": 4.26, "one-shot HSE06": 5.45}, {"member": "Hf0.5Zr0.5O2", "note": "It lies on another cut of the crystal than the one that breaks the fewest bonds, on which it ended higher or left its phase. Its cut leaves part of a rumpled layer on each face, so each of its layers here joins parts of two. Like films may lie on either cut, and a difference between them can be mainly due to that. The bare film that its change counts from lies on another cut of the crystal, so that change includes rearranging the film from one cut to the other.", "r²SCAN+rVV10": 4.4, "one-shot HSE06": 5.6}], "agreement": {"margin": 0.05, "one-shot HSE06 against r²SCAN+rVV10": {"on_each_member's_sign": {"agree": 3, "disagree": 0}, "on_each_pair's_order": {"agree": 3, "disagree": 0}, "mean_difference": 1.2, "mean_absolute_difference_as_percent_of_the_mean_size": 27.0, "mean_absolute_difference_in_changes_between_members_as_percent_of_their_mean_size": 6.7}}}, {"quantity": "the crystal's ionisation energy through the film's faces, as their mean, in eV", "methods_and_checks": ["Single points, in VASP unless another code is named, on r²SCAN+rVV10 structures that the learned potential PET-MAD searched, at 0 K with static nuclei. One-shot HSE06 is HSE06's energy and levels on r²SCAN+rVV10's orbitals, without self-consistency. The crystals' ionisation energies in HSE06, one-shot or self-consistent, against 9 from photoemission on oxides and GaN: 7% off on average (our mark is 10%), and 3 are too large in size; the changes between them are 71% off (mark 50%), and 24 of 27 go the right way. This missed our marks. A search with twice the effort, from another seed, found a lower form, by over 0.02 J/m², in 3 of 34 films with an ending or moved ions that keep their phase. The largest gain was 0.09 J/m², or 8% of their mean surface energy. The records give the forms so found, but a film with no such start may have missed as much. One-shot gaps are wider than self-consistent ones by 10% in TiO2, 32% in CeO2, and within 5% of them in our other compounds that had both."], "members": [{"member": "HfO2", "note": "It lies on another cut of the crystal than the one that breaks the fewest bonds, on which it ended higher or left its phase. Its cut leaves part of a rumpled layer on each face, so each of its layers here joins parts of two. Like films may lie on either cut, and a difference between them can be mainly due to that. The bare film that its change counts from lies on another cut of the crystal, so that change includes rearranging the film from one cut to the other.", "r²SCAN+rVV10": 8.91, "one-shot HSE06": 9.64}, {"member": "ZrO2", "note": "It lies on another cut of the crystal than the one that breaks the fewest bonds, on which it ended higher or left its phase. Its cut leaves part of a rumpled layer on each face, so each of its layers here joins parts of two. Like films may lie on either cut, and a difference between them can be mainly due to that. The bare film that its change counts from lies on another cut of the crystal, so that change includes rearranging the film from one cut to the other.", "r²SCAN+rVV10": 8.84, "one-shot HSE06": 9.57}, {"member": "Hf0.5Zr0.5O2", "note": "It lies on another cut of the crystal than the one that breaks the fewest bonds, on which it ended higher or left its phase. Its cut leaves part of a rumpled layer on each face, so each of its layers here joins parts of two. Like films may lie on either cut, and a difference between them can be mainly due to that. The bare film that its change counts from lies on another cut of the crystal, so that change includes rearranging the film from one cut to the other.", "r²SCAN+rVV10": 8.88, "one-shot HSE06": 9.61}], "agreement": {"margin": 0.05, "one-shot HSE06 against r²SCAN+rVV10": {"on_each_member's_sign": {"agree": 3, "disagree": 0}, "on_each_pair's_order": {"agree": 1, "disagree": 0, "too_close_to_tell": 2}, "mean_difference": 0.73, "mean_absolute_difference_as_percent_of_the_mean_size": 8.2, "mean_absolute_difference_in_changes_between_members_as_percent_of_their_mean_size": null}}}, {"quantity": "the energy of the change from the bare film, against free HF and H2O at 0 K, in eV for each (O replaced by 2 F)", "methods_and_checks": ["Single points, in VASP unless another code is named, on r²SCAN+rVV10 structures that the learned potential PET-MAD searched, at 0 K with static nuclei. One-shot HSE06 is HSE06's energy and levels on r²SCAN+rVV10's orbitals, without self-consistency. It hasn't been checked against measurements. A search with twice the effort, from another seed, found a lower form, by over 0.02 J/m², in 3 of 34 films with an ending or moved ions that keep their phase. The largest gain was 0.09 J/m², or 8% of their mean surface energy. The records give the forms so found, but a film with no such start may have missed as much."], "members": [{"member": "HfO2", "note": "It lies on another cut of the crystal than the one that breaks the fewest bonds, on which it ended higher or left its phase. Its cut leaves part of a rumpled layer on each face, so each of its layers here joins parts of two. Like films may lie on either cut, and a difference between them can be mainly due to that. The bare film that its change counts from lies on another cut of the crystal, so that change includes rearranging the film from one cut to the other.", "r²SCAN+rVV10": -2.273, "r²SCAN": -2.199, "PBEsol": -1.953, "LDA": -2.237, "one-shot HSE06": -1.965}, {"member": "ZrO2", "note": "It lies on another cut of the crystal than the one that breaks the fewest bonds, on which it ended higher or left its phase. Its cut leaves part of a rumpled layer on each face, so each of its layers here joins parts of two. Like films may lie on either cut, and a difference between them can be mainly due to that. The bare film that its change counts from lies on another cut of the crystal, so that change includes rearranging the film from one cut to the other.", "r²SCAN+rVV10": -2.193, "r²SCAN": -2.144, "PBEsol": -1.898, "LDA": -2.148, "one-shot HSE06": -1.953}, {"member": "Hf0.5Zr0.5O2", "note": "It lies on another cut of the crystal than the one that breaks the fewest bonds, on which it ended higher or left its phase. Its cut leaves part of a rumpled layer on each face, so each of its layers here joins parts of two. Like films may lie on either cut, and a difference between them can be mainly due to that. The bare film that its change counts from lies on another cut of the crystal, so that change includes rearranging the film from one cut to the other.", "r²SCAN+rVV10": -2.216, "r²SCAN": -2.165, "PBEsol": -1.917, "LDA": -2.166, "one-shot HSE06": -1.958}], "agreement": {"margin": 0.03, "all methods": {"on_each_member's_sign": {"agree": 3, "disagree": 0}, "on_each_pair's_order": {"agree": 0, "disagree": 0, "too_close_to_tell": 3}}, "r²SCAN against r²SCAN+rVV10": {"on_each_member's_sign": {"agree": 3, "disagree": 0}, "on_each_pair's_order": {"agree": 2, "disagree": 0, "too_close_to_tell": 1}, "mean_difference": 0.058, "mean_absolute_difference_as_percent_of_the_mean_size": 2.6, "mean_absolute_difference_in_changes_between_members_as_percent_of_their_mean_size": 31.3}, "PBEsol against r²SCAN+rVV10": {"on_each_member's_sign": {"agree": 3, "disagree": 0}, "on_each_pair's_order": {"agree": 2, "disagree": 0, "too_close_to_tell": 1}, "mean_difference": 0.305, "mean_absolute_difference_as_percent_of_the_mean_size": 13.7, "mean_absolute_difference_in_changes_between_members_as_percent_of_their_mean_size": 31.2}, "LDA against r²SCAN+rVV10": {"on_each_member's_sign": {"agree": 3, "disagree": 0}, "on_each_pair's_order": {"agree": 2, "disagree": 0, "too_close_to_tell": 1}, "mean_difference": 0.0437, "mean_absolute_difference_as_percent_of_the_mean_size": 2.0, "mean_absolute_difference_in_changes_between_members_as_percent_of_their_mean_size": 17.5}, "one-shot HSE06 against r²SCAN+rVV10": {"on_each_member's_sign": {"agree": 3, "disagree": 0}, "on_each_pair's_order": {"agree": 0, "disagree": 0, "too_close_to_tell": 3}, "mean_difference": 0.269, "mean_absolute_difference_as_percent_of_the_mean_size": 12.1, "mean_absolute_difference_in_changes_between_members_as_percent_of_their_mean_size": 85.0}}}, {"quantity": "the mean surface stress, in N/m", "methods_and_checks": ["Single points, in VASP unless another code is named, on r²SCAN+rVV10 structures that the learned potential PET-MAD searched, at 0 K with static nuclei. One-shot HSE06 is HSE06's energy and levels on r²SCAN+rVV10's orbitals, without self-consistency. It hasn't been checked against measurements. A search with twice the effort, from another seed, found a lower form, by over 0.02 J/m², in 3 of 34 films with an ending or moved ions that keep their phase. The largest gain was 0.09 J/m², or 8% of their mean surface energy. The records give the forms so found, but a film with no such start may have missed as much."], "members": [{"member": "HfO2", "note": "It lies on another cut of the crystal than the one that breaks the fewest bonds, on which it ended higher or left its phase. Its cut leaves part of a rumpled layer on each face, so each of its layers here joins parts of two. Like films may lie on either cut, and a difference between them can be mainly due to that. The bare film that its change counts from lies on another cut of the crystal, so that change includes rearranging the film from one cut to the other.", "r²SCAN+rVV10": -0.31}, {"member": "ZrO2", "note": "It lies on another cut of the crystal than the one that breaks the fewest bonds, on which it ended higher or left its phase. Its cut leaves part of a rumpled layer on each face, so each of its layers here joins parts of two. Like films may lie on either cut, and a difference between them can be mainly due to that. The bare film that its change counts from lies on another cut of the crystal, so that change includes rearranging the film from one cut to the other.", "r²SCAN+rVV10": -0.04}, {"member": "Hf0.5Zr0.5O2", "note": "It lies on another cut of the crystal than the one that breaks the fewest bonds, on which it ended higher or left its phase. Its cut leaves part of a rumpled layer on each face, so each of its layers here joins parts of two. Like films may lie on either cut, and a difference between them can be mainly due to that. The bare film that its change counts from lies on another cut of the crystal, so that change includes rearranging the film from one cut to the other.", "r²SCAN+rVV10": -0.11}]}]}